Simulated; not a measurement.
{"formula": "La3Ni4Zn7", "space_group": "C2/m", "property": "orbital make-up of the electronic states", "method": {"name": "r²SCAN, with Löwdin's projections of the states", "program": "our DFT code", "known_error": "In our tests on 61 crystals, our DFT code and VASP agreed within 0.05 eV on a centre and 1 point on a share nine times in ten, but another choice of orbitals often changes a share by 10 to 60% of itself, and typically moves a centre by 0.1 eV, or by 0.3 for an early metal's d and 0.7 for a metal's p."}, "notes": ["Our DFT code projects the states on free atoms' orbitals, made orthogonal by Löwdin's method, and our own script averages over energy, so counts and shares are approximate.", "A shell's centre is the mean energy of the middle 80% of its filled states, over all its element's atoms, and its marks are the means around their 10% and 90% points. Its count includes its share of the bonds, so a formally empty shell has one too.", "In our tests against measurement (in arXiv:1505.05245 and arXiv:2007.11150), r²SCAN put the d states of Zn and Cd 1.6 to 3.2 eV too high.", "Energies are from the Fermi level, and states are counted down to −12 eV, or −17 for La 5d and Zn 3d. A shell may have gaps between its marks, so its centre is a mean and needn't be a level. Weight in a distant band can pull a mark far out, and the centre too.", "Densities of states are of both spins, and are converged to about 5%, except beside narrow peaks and in dips. Those at the Fermi level are averaged over about 0.1 eV, so beside a steep edge they take in its tail.", "The rest of the states lies in shells that aren't named, such as most elements' outer s, or in no orbital, as between the atoms. Most metals' empty p shells aren't projected on, so their neighbours' counts and shares take in part of that weight.", "The d shell of La is wide enough to take in part of the neighbours' states, so its weight in the filled states and at the Fermi level can be too high.", "The f shell of La is empty in the free atom, so its count is mixed in from other states, and its weight in the filled states and at the Fermi level depends much on the projection."], "structure": {"cell": {"a": 14.986, "b": 4.284, "c": 9.113, "beta": 123.12}, "sites": [["La", "2a", 0, 0, 0], ["La", "4i", 0.3021, 0, 0.2982], ["Ni", "4i", 0.1067, 0, 0.8243], ["Ni", "4i", 0.3253, 0, 0.694], ["Zn", "2c", 0, 0, 0.5], ["Zn", "4i", 0.1355, 0, 0.408], ["Zn", "4i", 0.3233, 0, 0.9825], ["Zn", "4i", 0.4946, 0, 0.7133]], "relaxed_in": "r²SCAN", "starting_structure": "a calculated one from the Alexandria database"}, "values": {"filled_shells": {"La 5d": {"electrons_per_atom": 2.9, "centre_eV": -2.42, "lower_mark_eV": -5.9, "upper_mark_eV": -0.4}, "La 4f": {"electrons_per_atom": 0.2, "centre_eV": -1.52, "lower_mark_eV": -4.4, "upper_mark_eV": -0.2}, "Ni 3d": {"electrons_per_atom": 9.0, "centre_eV": -1.68, "lower_mark_eV": -2.5, "upper_mark_eV": -1.0}, "Zn 3d": {"electrons_per_atom": 10.0, "centre_eV": -7.38, "lower_mark_eV": -7.8, "upper_mark_eV": -7.0}}, "states_at_the_fermi_level_per_eV_per_atom": 0.59, "mean_states_per_eV_per_atom_in_ranges_from_the_fermi_level": {"−1.5 to 0 eV": 0.93, "−0.3 to 0 eV": 0.59, "0 to 0.3 eV": 0.58, "0 to 1.5 eV": 0.53}, "shares_at_the_fermi_level_percent": {"La 5d": 35, "Ni 3d": 22, "La 4f": 4, "Zn 3d": 1, "the rest": 38}, "states_at_the_fermi_level_per_eV_per_atom_of_its_element": {"La 5d": 0.95, "La 4f": 0.11, "Ni 3d": 0.46, "Zn 3d": 0.009}}, "ground_state": {"method": "r²SCAN", "program": "our DFT code", "energy_above_hull_meV_per_atom": 66, "magnetic_order": "none"}, "notes_on_the_results": {"notes": ["Within 1.5 eV of the Fermi level the density of states, per eV and atom and averaged over about 0.1 eV, is highest (3.17) at the lower end of that range. Within 1.5 eV of the Fermi level it is lowest (0.46) at +1.20 eV."]}, "run_times": {"this_property": ["Our DFT code, r²SCAN single point with density of states (14 atoms, 9×9×9 k-mesh, 17×17×17 k-mesh for the density of states): 8.7 min on 16 vCPUs (Intel Xeon)."]}}